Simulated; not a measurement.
{"formula": "V2Se3S", "space_group": "Pm", "property": "one free layer's structure and bands, and the energy to peel it off the crystal", "method": {"name": "r²SCAN+rVV10", "program": "dft", "known_error": "Layers with moments or a Hubbard U are all but untested against measurement, and in our tests of r²SCAN+rVV10 on others its exfoliation energies lay within the wide scatter of measurements for three crystals and 35% under the one measurement for a fourth, and of gapless layers only graphene has been compared, whose work function it put 0.3 eV too low."}, "notes": ["The layer is polar, so its work functions are for its lower face and then its upper one, by the heights in its structure.", "The layer's values leave out spin–orbit coupling.", "The free layer keeps the order of spins that it has within the crystal, and no other was tried.", "r²SCAN can give a metal moments that the real one lacks, so the layer's may be false, and so may the bands that it has with them.", "The shortest contact between the crystal's layers is Se–S.", "The layer was relaxed with about 14 Å of vacuum between its images, keeping its symmetry, and wasn't tested for distortions or unstable vibrations. Its cell is converged to about 0.3% by its stress, with any steps made between relaxations in fixed cells.", "The space group and the ground state are the bulk crystal's, as are the sizes of the errors in the later notes, though their warnings about the method hold for the layer too.", "The remaining notes are on the crystal's structure and ground state.", "Without a U, r²SCAN+rVV10 can turn an insulating sulfide or selenide with moments into a metal, as r²SCAN did GaV₄S₈ in our tests, though most such metals had no gap in HSE06 either.", "r²SCAN+rVV10 can give a metal moments that are too large, or that the real one lacks, and can choose the wrong order."], "caution": "Some of these results are doubtful; see the notes after them.", "structure": {"free_layer": {"layer_group_in_its_standard_setting": "pm11", "cell": {"a": 3.331, "b": 5.876, "gamma": 90.0}, "columns": ["element", "x", "y", "height_Å", "moment_within_its_sphere_μB"], "atoms": [["V", 0.5, 0.6182, -0.083, 1.12], ["V", 0.0, 0.081, -0.057, 1.17], ["Se", 0.0, 0.4303, -1.553, -0.11], ["Se", 0.5, 0.2688, 1.446, -0.13], ["Se", 0.0, 0.7635, 1.553, -0.13], ["S", 0.5, 0.9335, -1.477, -0.08]], "relaxed_in": "r²SCAN+rVV10"}, "bulk_crystal": {"cell": {"a": 5.996, "b": 3.328, "c": 5.91, "beta": 89.81}, "sites": [["V", "1a", 0, 0, 0], ["V", "1b", 0.44, 0.5, -0.0026], ["Se", "1a", 0.3033, 0, 0.7215], ["Se", "1a", 0.6418, 0, 0.2361], ["Se", "1b", 0.7985, 0.5, 0.7559], ["S", "1b", 0.1382, 0.5, 0.2417]], "relaxed_in": "r²SCAN+rVV10", "starting_structure": "a calculated one from the Open Quantum Materials Database"}}, "values": {"exfoliation_energy_meV_per_Å2": 23.1, "exfoliation_energy_meV_per_atom": 77, "layer_band_gap_eV": 0.0, "layer_states_at_fermi_level_per_eV_per_atom": 0.21, "layer_band_overlap_eV": 0.57, "layer_work_function_eV": [5.56, 5.38], "layer_step_in_vacuum_level_eV": 0.19, "layer_magnetic_order": "ferromagnetic", "layer_net_moment_μB_per_formula_unit": 2.16, "layer_thickness_between_outermost_nuclei_Å": 3.11, "layer_strain_when_freed_percent": {"least": -2.0, "greatest": 0.1}, "layer_spacing_in_the_crystal_Å": 5.91, "shortest_contact_between_layers_Å": 3.44}, "ground_state": {"method": "r²SCAN+rVV10", "program": "dft", "energy_above_hull_meV_per_atom": 23, "magnetic_order": "ferromagnetic"}, "notes_on_the_results": {"notes": ["The layer's bands overlap only slightly, and the method makes gaps too narrow, so the real layer may have one."]}, "run_times": {"this_property": ["r²SCAN+rVV10 single point, 11 runs (6 atoms, spin-polarised): from 16 s (170 k-points, cell with vacuum) to 4.3 min (1,870 k-points) on 16 vCPUs (Intel Xeon), summing to 16 min.", "r²SCAN+rVV10 relaxation in a fixed cell, 4 runs (6 atoms, 170 k-points, spin-polarised, cell with vacuum): from 24 s (4 steps) to 51 s (8 steps) on 16 vCPUs (Intel Xeon), summing to 2.4 min.", "r²SCAN+rVV10 single point with band energies, 2 runs (6 atoms, 170 k-points, spin-polarised, cell with vacuum): 28 s (bands at 20 k-points) and 2.7 min (bands at 212 k-points) on 16 vCPUs (Intel Xeon).", "Together these used 5.7 vCPU-hours."]}}